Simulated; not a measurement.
{"formula": "Li4RhCuSn2", "space_group": "P-4m2", "property": "band gap", "method": {"name": "HSE06, without phonons or spin–orbit coupling", "program": "dft", "known_error": "In our tests HSE06 closed several narrow gaps, of up to 0.3 eV, and an optical one of 0.75 eV. A zero can also be false where the real crystal has a lower symmetry."}, "values": {"band_gap_eV": 0.0, "band_gap_with_spin_orbit_eV": null}, "structure": {"cell": {"a": 4.425, "c": 6.259}, "sites": [["Li", "1a", 0, 0, 0], ["Li", "1c", 0.5, 0.5, 0.5], ["Li", "2g", 0, 0.5, 0.2526], ["Rh", "1b", 0.5, 0.5, 0], ["Cu", "1d", 0, 0, 0.5], ["Sn", "2g", 0, 0.5, 0.7557]], "relaxed_in": "r²SCAN", "starting_structure": "a calculated one from the Open Quantum Materials Database"}, "ground_state": {"method": "r²SCAN", "program": "dft", "energy_above_hull_meV_per_atom": 18, "band_gap_eV": 0.0, "band_gap_with_spin_orbit_eV": 0.0, "magnetic_order": "none"}, "notes_on_the_results": {"notes": ["HSE06 with spin–orbit coupling wasn't run, since so plain a metal would have no gap with it either."]}, "run_times": {"this_property": ["HSE06 single point with band energies (8 atoms, 108 k-points, bands at 6 k-points): 24 s on 16 vCPUs (Intel Xeon)."]}}